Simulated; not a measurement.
{"formula": "Cs2IrO2Cl4", "space_group": "I4/mmm", "property": "refractive index and optical absorption", "method": {"name": "r²SCAN+rVV10 by independent particles, moved to HSE06's gap, without excitons, local fields, phonons or spin–orbit coupling", "program": "dft", "known_error": "We have no test on magnets, and in our tests on 54 other crystals with direct gaps over 1.2 eV, it missed the refractive index measured below the gap by 3% on average."}, "notes": ["Spin–orbit coupling, which is left out, may change the gap and this spectrum.", "The onsets share the error of HSE06's gap. We have no test on such magnets, and in our tests on 44 magnetic insulators of 3d metals HSE06 missed the measured gap by 0.7 eV on average.", "Coordinates of k are in the reciprocal axes of the conventional cell.", "The remaining notes are on the crystal's structure and ground state.", "r²SCAN+rVV10 can choose the wrong magnetic order, or give one to a crystal that really has none."], "caution": "Some of these results are doubtful; see the notes after them.", "values": {"refractive_index_at_long_wavelengths": 1.93, "electronic_permittivity": 3.74, "refractive_index_at_589_nm": 2.0, "refractive_index_at_589_nm_by_polarisation": {"across c": 1.86, "along c": 2.25}, "birefringence_at_long_wavelengths": 0.265, "birefringence_at_589_nm": 0.403, "abbe_number": null, "onset_of_direct_absorption_at_1_per_μm_eV": 1.73, "onset_above_band_gap_eV": 0.06, "onset_of_direct_absorption_at_10_per_μm_eV": 3.76, "direct_absorption_at_589_nm_per_μm": 0, "efficiency_of_an_ideal_solar_cell_0.5_μm_thick_by_direct_absorption_percent": 6.1}, "structure": {"cell": {"a": 6.897, "c": 10.204}, "sites": [["Cs", "4d", 0, 0.5, 0.25], ["Ir", "2a", 0, 0, 0], ["O", "4e", 0, 0, 0.1753], ["Cl", "8h", 0.2429, 0.2429, 0]], "relaxed_in": "r²SCAN+rVV10", "starting_structure": "a calculated one from the Alexandria database"}, "ground_state": {"method": "r²SCAN+rVV10", "program": "dft", "energy_above_hull_meV_per_atom": 102, "magnetic_order": "ferromagnetic", "kind_of_order_is_decided_in_this_method": false}, "notes_on_the_results": {"notes": ["Every transition is moved up by 1.41 eV, which makes the least direct gap 1.69 eV, as in HSE06. The band gap in HSE06 is 1.67 eV, and without phonons nothing is absorbed between the two.", "The transition across r²SCAN+rVV10's least direct gap, at the zone-boundary point k = (0.5, 0.5, 0), is forbidden or nearly so: its Kane energy 2|p|²/m is under 0.01 eV. The first transition at that point whose mean Kane energy is 1 eV or more lies 2.90 eV higher.", "Some polarisation reaches 1 per μm at 1.71 eV, and each has done so by 3.46 eV. But they don't all reach it at once until 3.99 eV. By axis, it is first reached at 1.72 eV across c and 3.45 eV along c.", "Up to 9 eV, the mean ε₂, smoothed by 0.1 eV, has peaks of 7.5 at 4.2 eV, 2.5 at 4.9 eV, 1.1 at 5.7 eV and 3.7 at 6.8 eV.", "The mean index rises by 0.1538 from 656 to 486 nm, for an Abbe number of 6.5, which doesn't count, since the crystal absorbs at or near those wavelengths.", "Sunlight (AM1.5G) offers 23.5 mA/cm² above the band gap of 1.67 eV, of which a film 500 nm thick on a mirror, with no reflection at its front, absorbs 5.0. With only the radiative loss of a perfect absorber with that gap, a film's efficiency would be 6.1%. That is as uncertain as the absorption near the edge.", "The shift exceeds the gap that it corrects, so the strength of the absorption near the edge is uncertain. Where that absorption is strong, the index is uncertain too, even at long wavelengths. In a magnet one shift for all transitions is crude, and those within an ion's own shell, which colour many such crystals, are missing. Its magnetic order, with its orbitals, has less symmetry than the given structure, and so adds to any difference between polarisations. Domains, or warmth, would average that part out. If p, d or f levels of Ir form a band edge, spin–orbit coupling mixes them, which can brighten a weak or forbidden transition, though not one that parity forbids, and can shrink the spread between polarisations.", "The order of its spins splits polarisations that the given structure makes alike, so the spread of the onsets is unsure, and the birefringence may owe something to that order.", "The remaining notes are on the crystal's structure and ground state.", "The magnetic order is undecided, since the lowest states are too close to rank with confidence.", "A distortion to a lower symmetry strains the crystal by up to 1.0% and shifts atoms by up to 0.02 Å, which is averaged out in the structure that is given.", "In r²SCAN+rVV10, a gap as narrow as this crystal's is often half the real one, or less."]}, "run_times": {"this_property": ["HSE06 single point with band energies (9 atoms, 3×3×3 k-mesh, bands at 4 k-points, spin-polarised): 32 s on 16 vCPUs (Intel Xeon).", "r²SCAN+rVV10 single point with independent-particle optics (9 atoms, 6×6×6 k-mesh, 87 bands, k·p interpolation between the k-points, spin-polarised): 56 s on 16 vCPUs (Intel Xeon).", "r²SCAN+rVV10 single point with independent-particle optics (9 atoms, 6×6×6 k-mesh, 1 k-point for the optics, 18 empty bands, spin-polarised): 37 s on 16 vCPUs (Intel Xeon).", "Together these used 33 vCPU-minutes."]}}